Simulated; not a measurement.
{"formula": "Co2WAl", "space_group": "P4/mmm", "property": "Bader charges", "method": {"name": "r²SCAN, with Bader's analysis of the density", "program": "our DFT code", "known_error": "In our tests on over 100 crystals, our DFT code's and VASP's mean charges of an element differed by 0.01 e in the median, and by about 0.3 e at most, in perchlorates, where our DFT code's match a calculation with all the electrons."}, "notes": ["A Bader charge is not an oxidation state: in a salt it's usually smaller, and in an alloy it also counts how the atoms share the space.", "Our own script averages the atoms' charges, and gives any maximum of the density on a bond between two like atoms of a non-metal or metalloid to those atoms.", "Electrons between the atoms, as in an electride, count as an atom's unless the density has a maximum there.", "The values leave out spin–orbit coupling.", "The remaining notes are on the crystal's structure and ground state.", "r²SCAN puts the magnetic metals Cr, Fe and Co too low in energy beside many of their compounds, so one that has been made can seem unstable, most of all where that element is among its competing phases.", "r²SCAN can give a metal moments that are too large, or that the real one lacks, and can choose the wrong order."], "values": {"mean_charges_e": {"Co": -1.17, "W": 0.44, "Al": 1.9}, "mean_basin_volumes_Å3": {"Co": 14.7, "W": 14.6, "Al": 5.5}}, "structure": {"cell": {"a": 2.757, "c": 6.514}, "sites": [["Co", "2g", 0, 0, 0.267], ["W", "1c", 0.5, 0.5, 0], ["Al", "1d", 0.5, 0.5, 0.5]], "relaxed_in": "r²SCAN", "starting_structure": "a calculated one from the Alexandria database"}, "ground_state": {"method": "r²SCAN", "program": "our DFT code", "energy_above_hull_meV_per_atom": 65, "magnetic_order": "antiferromagnetic"}, "run_times": {"this_property": ["Our DFT code, r²SCAN single point with Bader charges (8 atoms, 972 k-points, spin-polarised): 57 s on 4 vCPUs (AMD EPYC)."]}}